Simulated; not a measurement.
{"formula": "MoZn3", "space_group": "P6_3/mmc", "property": "plasma frequency and Fermi velocity", "method": {"name": "r²SCAN", "program": "The DFT code and BoltzTraP2 26.3.1", "known_error": "In our tests on 28 metals, its plasma frequencies missed the measured ones by 13% in the median and were mostly too high, most of all in the magnets Fe and FeSn, at 1.7 and 2.6 times the measured."}, "notes": ["BoltzTraP2 interpolated the bands from 3600 irreducible k-points. The sums over the Fermi surface are at 300 K, without spin–orbit coupling. The plasma frequency is Drude's, unscreened. All electrons are taken to have one mean free path λ, which isn't calculated. Correlations that make electrons heavier are left out."], "values": {"plasma_frequency_eV": 1.85, "rms_fermi_velocity_1e5_m_per_s": 3.32, "resistivity_times_mean_free_path_1e-16_ohm_m2": 65.1, "lowest_plasma_frequency_eV": 1.49, "highest_plasma_frequency_eV": 2.43, "resistivity_times_mean_free_path_along_best_axis_1e-16_ohm_m2": 48.0, "resistivity_times_mean_free_path_along_worst_axis_1e-16_ohm_m2": 79.2}, "structure": {"cell": {"a": 5.393, "c": 8.918}, "sites": [["Mo", "2a", 0, 0, 0], ["Mo", "2c", "1/3", "2/3", 0.25], ["Zn", "6g", 0.5, 0, 0], ["Zn", "6h", 0.8336, 0.6672, 0.25]], "relaxed_in": "r²SCAN", "starting_structure": "a calculated one from the Alexandria database"}, "ground_state": {"method": "r²SCAN", "program": "dft", "energy_above_hull_meV_per_atom": 60, "magnetic_order": "none"}, "notes_on_the_results": {"notes": ["The plasma frequency is 1.49 eV in the ab plane and 2.43 along c, with a root mean square of 1.85. On their own k-mesh, these sums have 0.17 states per eV and atom at the Fermi level.", "The resistivity times λ is 79.2 × 10⁻¹⁶ Ω m² in the ab plane and 48.0 along c, with a harmonic mean of 65.1.", "The remaining notes are on the crystal's structure and ground state.", "The crystal lies 60 meV per atom above another structure of this formula, one from OQMD in space group Pm-3m."]}, "run_times": {"this_property": ["r²SCAN single point with band energies, 13 runs (16 atoms, 320 k-points): from 13 s (bands at 48 k-points) to 71 s (bands at 1,200 k-points) on 16 vCPUs (Intel Xeon), summing to 9.2 min.", "BoltzTraP2, band interpolation and Boltzmann transport, 5 runs (16 atoms, 7 bands): from 3 s (48 irreducible k-points) to 15 s (1,254 irreducible k-points) on 4 vCPUs (AMD EPYC), summing to 30 s.", "BoltzTraP2, band interpolation and Boltzmann transport (16 atoms, 7 bands, 3,600 irreducible k-points): 68 s on 32 vCPUs (AMD EPYC).", "Together these used 3.1 vCPU-hours."]}}